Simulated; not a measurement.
{"formula": "MnFe3Ga2", "space_group": "C2/c", "property": "magnetic ground state among collinear orders", "method": {"name": "r²SCAN", "program": "dft", "known_error": "On metals of V to Ni other than oxides and halides in our tests, it told rightly whether a magnet has a net moment or is an antiferromagnet in 82 of 96, made strong magnets' net moments 14% too large on average, and gave moments to 13 of 22 that have no magnetic order. Its competing phases and elements may have used any of our builds. Put on one zero, their energies agreed within 0.13 meV per atom in nine of ten, but about one magnetic run in fifty ended in another state."}, "notes": ["The moments are spins alone, and a site's is that within a sphere whose radius is about 0.4 of its atom's shortest bond.", "A label such as Fe1 counts that element's sites, in the structure's order.", "Moments that are too large can reverse the polarisation's sign, as they do in iron.", "r²SCAN puts the magnetic metals Cr, Fe and Co too low in energy beside many of their compounds, so one that has been made can seem unstable, most of all where that element is among its competing phases.", "In our tests r²SCAN made most magnetic metals' net moments too large, a few by over half. A weak moment can be several times too large, and even a large one may not be real."], "caution": "Some of these results are doubtful; see the notes after them.", "structure": {"cell": {"a": 10.33, "b": 8.205, "c": 8.781, "beta": 125.88}, "sites": [["Mn", "8f", 0.2035, 0.1272, 0.0822], ["Fe", "8f", 0.038, 0.3799, 0.9096], ["Fe", "8f", 0.0505, 0.1306, 0.4139], ["Fe", "8f", 0.2001, 0.3781, 0.5753], ["Ga", "8f", 0.1202, 0.1202, 0.7419], ["Ga", "8f", 0.1258, 0.3704, 0.248]], "relaxed_in": "r²SCAN", "starting_structure": "a calculated one from the Alexandria database"}, "values": {"magnetic_order": "ferromagnetic", "kind_of_order_is_decided_in_this_method": true, "net_moment_μB_per_formula_unit": 9.94, "magnetisation_T": 1.54, "site_moments_μB": {"Mn": 3.12, "Fe1": 2.47, "Fe2": 2.37, "Fe3": 2.5, "Ga1": -0.09, "Ga2": -0.08}, "spin_polarisation_at_fermi_level_percent": -11, "list_of_orders": [{"order": "parallel spins", "energy_meV_per_magnetic_atom": 0}, {"order": "spins opposed in none of the Fe2–Fe2 pairs at 2.42 Å, all of the Fe2–Fe3 pairs at 2.44 Å, none of the Fe1–Fe3 pairs at 2.45 Å, none of the Fe2–Fe3 pairs at 2.52 Å and none of the Fe1–Fe3 pairs at 2.54 Å", "energy_meV_per_magnetic_atom": 80}, {"order": "spins opposed in half of the Fe2–Fe2 pairs at 2.42 Å, 1/4 of the Fe2–Fe3 pairs at 2.44 Å, 1/4 of the Fe1–Fe3 pairs at 2.45 Å, none of the Fe2–Fe3 pairs at 2.52 Å and none of the Fe1–Fe3 pairs at 2.54 Å", "energy_meV_per_magnetic_atom": 82}, {"order": "Fe opposed to Mn", "energy_meV_per_magnetic_atom": 134}, {"order": "spins opposed in all of the Fe2–Fe2 pairs at 2.42 Å, none of the Fe2–Fe3 pairs at 2.44 Å, none of the Fe1–Fe3 pairs at 2.45 Å, all of the Fe2–Fe3 pairs at 2.52 Å and none of the Fe1–Fe3 pairs at 2.54 Å", "energy_meV_per_magnetic_atom": 135}]}, "ground_state": {"method": "r²SCAN", "program": "dft", "energy_above_hull_meV_per_atom": 76}, "notes_on_the_results": {"notes": ["By their coarse meshes of k-points, the list's energies can be several meV off.", "The polarisation is averaged over about 0.1 eV, and is negative since it favours the minority spin.", "This is the lowest state found from 56 collinear starts. The list's distances and energies, per Mn or Fe atom, are from rougher runs with fewer k-points, on the structure relaxed from parallel spins. With the two compared states relaxed and with the full k-points, the best other state lies 74 meV per Mn or Fe atom higher. The list leaves out further states, from +82 up."]}}